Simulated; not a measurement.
{"material": "amorphous SiO₂ on GaAs", "family": "amorphous insulators on silicon, germanium and other cubic channels", "design": {"channel": "GaAs", "host": "Si", "guest": null, "share": 0.3, "nitrogen": 0}, "what": "one periodic stack of amorphous SiO₂ and GaAs(001), with two interfaces", "formula": "Ga48As40O110Si49", "method": "A stack is periodic, with two abrupt interfaces on GaAs(001), and has no native oxide, interlayer, hydrogen or fixed charge. Both of the channel's faces end in Ga. The insulator has just enough extra anions to take the electrons of the faces' cut bonds. The insulator was melted and quenched between the faces by the learned potential PET-MAD, with every mass set to 25 u, under restraints that keep the channel whole, its back bonds free of anions, the anions apart and the film unpolarised. Then r²SCAN relaxed it for up to about eight steps at one k-point, with the channel's inner planes held, and lined up the two sides by the potentials at their atoms. The insulator's edges are medians over 6 cells of the glass alone, which PET-MAD quenched and r²SCAN relaxed. They are from PBE0 with 1/ε∞ of exact exchange, in one snapshot of PET-MAD's zero-point and 300 K vibrations. The channel's edges are HSE06's at r²SCAN's lattice, with the valence edge raised as spin–orbit coupling raises r²SCAN's. The code is our DFT code, but for the channel's lattice and spin–orbit shift and the glass's ε∞, which are VASP's.", "check_against_measurements": {"summary": "This method failed its check, against internal photoemission from one group on 12 channels and photoemission from seven groups on silicon. Between channels, a change in the insulator's conduction edge over the channel's valence edge was 0.68 eV off (root mean square), where 0.5 was allowed and predicting no change gives 0.70. A change of insulator was 0.69 eV off for electrons, against 0.64, and 0.87 for holes, against 0.92. Without silica, both were about twice as far off as predicting no change. Against internal photoemission, the conduction edges of insulators other than silica lay 0.5 eV too low on silicon, on average, and 0.5 eV too high on germanium. Barriers for holes were 0.7 eV too high on average, and Al₂O₃'s and HfO₂'s on silicon 0.9 to 2.3 eV too high. Nine of the alloy channels weren't compared, SiGe among them. The channel's gap, which the barrier for electrons subtracts, is unchecked, as are the density, the permittivity and the bonds.", "properties": {}}, "caveats": ["The potential feels no long-range field, and it sets where the ions near the interface end up, and so the interface's dipole. Melting eight pairs again in r²SCAN moved their mean barriers by up to 0.7 eV, and the standard errors leave that out.", "A stack has a gap if r²SCAN gives it over 0.3 eV at its one k-point. The others are averaged in, and the mean is unsound if they are the majority.", "By our own rule, a cell is partly crystallised if its cations' strongest Bragg peak is over half a perfect crystal's. Glassy ones have 0.15 to 0.4 of it, and some lie between.", "The hybrid's gaps of these glasses can miss those of real films by about 2 eV either way. Silica's is 9.9 eV against a measured 8.9 (Afanas'ev and Stesmans, 2000)."], "this_stack": {"electron_barrier_ev": 3.97, "hole_barrier_ev": 4.628, "r2scan_gap_at_one_k_point_ev": 1.488}, "mean_of_all_stacks": {"electron_barrier_ev": 3.263, "hole_barrier_ev": 5.335, "percent_with_a_gap": 100.0}, "partly_crystallised": false, "strongest_bragg_peak_of_the_cations": 0.188, "mean_atom_of_the_channel_faces": {"bonds_to_insulator_anions": 2.0, "bonds_to_insulator_cations": 0.0, "bonds_along_the_face": 0.0, "share_with_under_four_bonds": 0.188}, "largest_force_left_ev_angstrom": 0.073, "quench_ps": 13.8, "structure_from_learned_potential": {"lattice_angstrom": [[11.336, 0.0, 0.0], [0.0, 11.336, 0.0], [0.0, 0.0, 32.908]], "sites_fractional": [["Ga", 0.0059, 0.0153, 0.4251], ["Ga", 0.2237, 0.2243, 0.4398], ["Ga", 0.9524, 0.4744, 0.443], ["Ga", 0.2513, 0.7549, 0.4199], ["Ga", 0.5312, 0.0508, 0.4376], ["Ga", 0.7612, 0.2589, 0.4252], ["Ga", 0.4868, 0.4475, 0.4348], ["Ga", 0.7886, 0.8041, 0.4204], ["As", 0.1195, 0.3809, 0.3976], ["As", 0.3722, 0.1288, 0.3911], ["As", 0.1201, 0.8808, 0.3838], ["As", 0.3933, 0.6265, 0.3867], ["As", 0.6279, 0.377, 0.3841], ["As", 0.8843, 0.1359, 0.3815], ["As", 0.6178, 0.8931, 0.3908], ["As", 0.8816, 0.6285, 0.3915], ["Ga", 0.0138, 0.263, 0.3447], ["Ga", 0.2552, 0.0047, 0.3443], ["Ga", 0.9995, 0.7495, 0.3432], ["Ga", 0.2548, 0.5047, 0.3481], ["Ga", 0.4956, 0.2502, 0.3443], ["Ga", 0.7527, 0.0046, 0.3441], ["Ga", 0.5023, 0.7523, 0.3438], ["Ga", 0.7524, 0.509, 0.3447], ["As", 0.125, 0.125, 0.3014], ["As", 0.375, 0.375, 0.3014], ["As", 0.125, 0.625, 0.3014], ["As", 0.375, 0.875, 0.3014], ["As", 0.625, 0.125, 0.3014], ["As", 0.875, 0.375, 0.3014], ["As", 0.625, 0.625, 0.3014], ["As", 0.875, 0.875, 0.3014], ["Ga", 0.0, 0.0, 0.2584], ["Ga", 0.25, 0.25, 0.2584], ["Ga", 0.0, 0.5, 0.2584], ["Ga", 0.25, 0.75, 0.2584], ["Ga", 0.5, 0.0, 0.2584], ["Ga", 0.75, 0.25, 0.2584], ["Ga", 0.5, 0.5, 0.2584], ["Ga", 0.75, 0.75, 0.2584], ["As", 0.125, 0.375, 0.2153], ["As", 0.375, 0.125, 0.2153], ["As", 0.125, 0.875, 0.2153], ["As", 0.375, 0.625, 0.2153], ["As", 0.625, 0.375, 0.2153], ["As", 0.875, 0.125, 0.2153], ["As", 0.625, 0.875, 0.2153], ["As", 0.875, 0.625, 0.2153], ["Ga", 0.0, 0.25, 0.1722], ["Ga", 0.25, 0.0, 0.1722], ["Ga", 0.0, 0.75, 0.1722], ["Ga", 0.25, 0.5, 0.1722], ["Ga", 0.5, 0.25, 0.1722], ["Ga", 0.75, 0.0, 0.1722], ["Ga", 0.5, 0.75, 0.1722], ["Ga", 0.75, 0.5, 0.1722], ["As", 0.125, 0.125, 0.1292], ["As", 0.375, 0.375, 0.1292], ["As", 0.125, 0.625, 0.1292], ["As", 0.375, 0.875, 0.1292], ["As", 0.625, 0.125, 0.1292], ["As", 0.875, 0.375, 0.1292], ["As", 0.625, 0.625, 0.1292], ["As", 0.875, 0.875, 0.1292], ["Ga", 0.0, 0.0007, 0.0853], ["Ga", 0.2445, 0.2506, 0.0864], ["Ga", 0.0038, 0.4971, 0.0847], ["Ga", 0.2618, 0.7419, 0.088], ["Ga", 0.5008, 0.9957, 0.0863], ["Ga", 0.7581, 0.243, 0.0863], ["Ga", 0.4996, 0.4985, 0.087], ["Ga", 0.7562, 0.7454, 0.0862], ["As", 0.1324, 0.3804, 0.0415], ["As", 0.3908, 0.1464, 0.0476], ["As", 0.1392, 0.8706, 0.0474], ["As", 0.3836, 0.618, 0.0416], ["As", 0.6341, 0.3757, 0.0453], ["As", 0.8832, 0.1282, 0.0371], ["As", 0.614, 0.8433, 0.0438], ["As", 0.8948, 0.6372, 0.0409], ["Ga", 0.0015, 0.2902, 0.9921], ["Ga", 0.286, 0.9919, 0.0152], ["Ga", 0.0715, 0.7225, 0.9989], ["Ga", 0.2647, 0.507, 0.9899], ["Ga", 0.5682, 0.238, 0.9938], ["Ga", 0.7188, 0.0025, 0.0168], ["Ga", 0.5167, 0.6862, 0.9845], ["Ga", 0.7705, 0.4979, 0.0068], ["Si", 0.1009, 0.323, 0.8169], ["O", 0.6867, 0.2384, 0.9564], ["O", 0.412, 0.7647, 0.7154], ["O", 0.6593, 0.2027, 0.8158], ["Si", 0.2606, 0.4975, 0.7205], ["O", 0.5232, 0.308, 0.4607], ["O", 0.0913, 0.109, 0.4646], ["O", 0.8665, 0.9305, 0.4516], ["Si", 0.0915, 0.427, 0.6627], ["O", 0.3796, 0.4998, 0.4693], ["O", 0.0548, 0.4492, 0.801], ["O", 0.5452, 0.0013, 0.9147], ["O", 0.3267, 0.6898, 0.5086], ["O", 0.2411, 0.0451, 0.6758], ["O", 0.4035, 0.5881, 0.9561], ["Si", 0.0207, 0.027, 0.5931], ["Si", 0.3351, 0.7203, 0.6768], ["Si", 0.0012, 0.2233, 0.8989], ["Si", 0.6505, 0.2043, 0.6552], ["Si", 0.9349, 0.2269, 0.7539], ["O", 0.6684, 0.728, 0.5193], ["Si", 0.2438, 0.9407, 0.6422], ["Si", 0.2699, 0.6455, 0.8679], ["O", 0.0569, 0.2916, 0.5098], ["O", 0.2823, 0.3619, 0.9627], ["O", 0.744, 0.8692, 0.909], ["Si", 0.118, 0.399, 0.5357], ["O", 0.131, 0.5879, 0.9796], ["Si", 0.4812, 0.215, 0.5832], ["O", 0.8727, 0.3544, 0.7559], ["O", 0.0492, 0.2292, 0.7838], ["Si", 0.024, 0.1531, 0.5077], ["O", 0.9452, 0.569, 0.4874], ["O", 0.2426, 0.5462, 0.7664], ["O", 0.396, 0.4939, 0.5969], ["Si", 0.0744, 0.9973, 0.8532], ["Si", 0.3578, 0.8265, 0.498], ["O", 0.704, 0.9543, 0.5086], ["O", 0.2936, 0.8689, 0.4574], ["Si", 0.37, 0.2991, 0.9317], ["O", 0.5725, 0.5185, 0.6532], ["O", 0.1792, 0.0514, 0.8261], ["O", 0.9454, 0.7012, 0.7085], ["Si", 0.6699, 0.5591, 0.6864], ["O", 0.8454, 0.1314, 0.7724], ["Si", 0.7176, 0.0969, 0.7894], ["O", 0.7237, 0.4296, 0.912], ["O", 0.2769, 0.038, 0.7561], ["O", 0.1649, 0.6124, 0.8385], ["O", 0.6794, 0.4263, 0.7958], ["O", 0.0095, 0.4683, 0.5576], ["O", 0.0573, 0.0976, 0.5515], ["O", 0.6549, 0.0692, 0.6726], ["O", 0.8613, 0.819, 0.7679], ["O", 0.8519, 0.3555, 0.4542], ["Si", 0.1269, 0.5698, 0.7943], ["Si", 0.6054, 0.8561, 0.521], ["Si", 0.9226, 0.6488, 0.6644], ["O", 0.208, 0.71, 0.9059], ["O", 0.1848, 0.633, 0.448], ["O", 0.5296, 0.7677, 0.7843], ["O", 0.7872, 0.2478, 0.6564], ["O", 0.2132, 0.4265, 0.6378], ["Si", 0.1025, 0.8049, 0.9131], ["O", 0.138, 0.9669, 0.6111], ["Si", 0.5917, 0.0078, 0.7112], ["O", 0.6591, 0.5774, 0.9708], ["O", 0.4519, 0.0153, 0.7044], ["O", 0.8864, 0.1133, 0.4996], ["Si", 0.5985, 0.8681, 0.907], ["O", 0.5626, 0.5869, 0.897], ["O", 0.0868, 0.8368, 0.96], ["O", 0.3812, 0.9219, 0.8152], ["O", 0.2591, 0.6079, 0.69], ["O", 0.4805, 0.3466, 0.8353], ["Si", 0.4803, 0.0427, 0.9554], ["O", 0.0117, 0.5418, 0.6554], ["O", 0.5825, 0.0659, 0.9912], ["Si", 0.3055, 0.0367, 0.804], ["O", 0.6223, 0.8706, 0.7172], ["Si", 0.7817, 0.3216, 0.936], ["O", 0.4416, 0.1862, 0.9535], ["O", 0.0422, 0.6721, 0.7776], ["O", 0.4858, 0.2819, 0.5396], ["O", 0.8299, 0.5834, 0.7669], ["O", 0.0111, 0.319, 0.648], ["O", 0.5196, 0.2991, 0.7596], ["O", 0.5573, 0.8334, 0.8616], ["Si", 0.8498, 0.8806, 0.8118], ["O", 0.7927, 0.5537, 0.5508], ["O", 0.0068, 0.0918, 0.881], ["O", 0.2445, 0.3245, 0.8171], ["O", 0.5567, 0.279, 0.6825], ["O", 0.9682, 0.7014, 0.5534], ["O", 0.4809, 0.0961, 0.4871], ["O", 0.7894, 0.6437, 0.9074], ["Si", 0.9081, 0.7851, 0.5878], ["Si", 0.9262, 0.2112, 0.6602], ["Si", 0.4566, 0.3096, 0.7162], ["O", 0.814, 0.7732, 0.8415], ["Si", 0.7016, 0.6591, 0.5614], ["O", 0.3285, 0.9025, 0.5386], ["O", 0.3339, 0.5253, 0.8837], ["O", 0.369, 0.9649, 0.9687], ["Si", 0.3025, 0.3872, 0.603], ["O", 0.3829, 0.2732, 0.6132], ["O", 0.709, 0.4505, 0.7152], ["O", 0.9701, 0.7706, 0.8984], ["O", 0.3718, 0.7134, 0.8435], ["O", 0.4224, 0.6891, 0.639], ["Si", 0.3278, 0.079, 0.7127], ["O", 0.3237, 0.2535, 0.8882], ["O", 0.143, 0.9121, 0.8842], ["O", 0.3866, 0.1453, 0.8194], ["O", 0.3048, 0.2508, 0.4861], ["O", 0.9568, 0.1069, 0.6277], ["Si", 0.5429, 0.7632, 0.735], ["O", 0.8623, 0.383, 0.974], ["O", 0.5511, 0.7912, 0.9446], ["O", 0.2177, 0.3496, 0.5658], ["O", 0.6269, 0.0741, 0.7527], ["O", 0.7013, 0.1127, 0.4509], ["O", 0.1417, 0.421, 0.7095], ["Si", 0.9169, 0.6923, 0.7558], ["O", 0.7674, 0.7599, 0.5881], ["Si", 0.7875, 0.0295, 0.4791], ["O", 0.6127, 0.6493, 0.719], ["O", 0.6046, 0.2099, 0.6083], ["O", 0.0573, 0.2355, 0.9439], ["O", 0.4378, 0.087, 0.5704], ["O", 0.1823, 0.4944, 0.5079], ["Si", 0.4192, 0.9489, 0.5731], ["O", 0.235, 0.8158, 0.6653], ["Si", 0.2694, 0.5794, 0.483], ["O", 0.5816, 0.6186, 0.5826], ["Si", 0.3583, 0.271, 0.8403], ["Si", 0.4918, 0.5797, 0.6181], ["O", 0.9597, 0.1839, 0.7075], ["O", 0.4799, 0.3888, 0.9244], ["O", 0.7436, 0.9768, 0.8144], ["Si", 0.773, 0.4547, 0.7594], ["O", 0.3672, 0.9279, 0.6178], ["O", 0.3889, 0.4358, 0.7143], ["Si", 0.6841, 0.5617, 0.9211], ["Si", 0.585, 0.3196, 0.8023], ["Si", 0.9303, 0.571, 0.5358], ["O", 0.9324, 0.9226, 0.5787], ["O", 0.8623, 0.2535, 0.904], ["O", 0.5464, 0.8848, 0.5647], ["Si", 0.4461, 0.2352, 0.4942], ["O", 0.5001, 0.8473, 0.4878], ["O", 0.3474, 0.219, 0.7129], ["O", 0.0577, 0.3053, 0.8635], ["O", 0.9763, 0.9345, 0.825], ["Si", 0.8318, 0.7683, 0.8898], ["Si", 0.4445, 0.5241, 0.9141], ["O", 0.9539, 0.7524, 0.6327], ["O", 0.7846, 0.6085, 0.6621], ["Si", 0.4623, 0.8095, 0.8257]]}, "structure_after_r2scan": {"lattice_angstrom": [[11.336, 0.0, 0.0], [0.0, 11.336, 0.0], [0.0, 0.0, 32.908]], "sites_fractional": [["Ga", 0.9988, 0.0091, 0.4242], ["Ga", 0.2137, 0.2192, 0.4393], ["Ga", 0.9479, 0.4719, 0.4412], ["Ga", 0.2409, 0.7497, 0.4199], ["Ga", 0.5233, 0.0547, 0.4364], ["Ga", 0.7587, 0.2555, 0.4223], ["Ga", 0.4732, 0.4507, 0.4349], ["Ga", 0.7808, 0.7989, 0.4191], ["As", 0.1145, 0.3774, 0.3976], ["As", 0.3661, 0.1291, 0.3903], ["As", 0.1152, 0.8775, 0.3827], ["As", 0.3876, 0.6235, 0.3873], ["As", 0.6216, 0.3787, 0.3856], ["As", 0.8808, 0.1308, 0.3801], ["As", 0.6108, 0.8903, 0.3904], ["As", 0.8774, 0.627, 0.3903], ["Ga", 0.0114, 0.2607, 0.3445], ["Ga", 0.2529, 0.002, 0.3442], ["Ga", 0.9956, 0.7464, 0.3425], ["Ga", 0.2508, 0.5003, 0.3482], ["Ga", 0.4947, 0.2503, 0.3447], ["Ga", 0.7484, 0.9996, 0.3438], ["Ga", 0.5006, 0.7492, 0.3441], ["Ga", 0.7487, 0.5053, 0.3446], ["As", 0.125, 0.125, 0.3014], ["As", 0.375, 0.375, 0.3014], ["As", 0.125, 0.625, 0.3014], ["As", 0.375, 0.875, 0.3014], ["As", 0.625, 0.125, 0.3014], ["As", 0.875, 0.375, 0.3014], ["As", 0.625, 0.625, 0.3014], ["As", 0.875, 0.875, 0.3014], ["Ga", 0.0, 0.0, 0.2584], ["Ga", 0.25, 0.25, 0.2584], ["Ga", 0.0, 0.5, 0.2584], ["Ga", 0.25, 0.75, 0.2584], ["Ga", 0.5, 0.0, 0.2584], ["Ga", 0.75, 0.25, 0.2584], ["Ga", 0.5, 0.5, 0.2584], ["Ga", 0.75, 0.75, 0.2584], ["As", 0.125, 0.375, 0.2153], ["As", 0.375, 0.125, 0.2153], ["As", 0.125, 0.875, 0.2153], ["As", 0.375, 0.625, 0.2153], ["As", 0.625, 0.375, 0.2153], ["As", 0.875, 0.125, 0.2153], ["As", 0.625, 0.875, 0.2153], ["As", 0.875, 0.625, 0.2153], ["Ga", 0.0, 0.25, 0.1722], ["Ga", 0.25, 0.0, 0.1722], ["Ga", 0.0, 0.75, 0.1722], ["Ga", 0.25, 0.5, 0.1722], ["Ga", 0.5, 0.25, 0.1722], ["Ga", 0.75, 0.0, 0.1722], ["Ga", 0.5, 0.75, 0.1722], ["Ga", 0.75, 0.5, 0.1722], ["As", 0.125, 0.125, 0.1292], ["As", 0.375, 0.375, 0.1292], ["As", 0.125, 0.625, 0.1292], ["As", 0.375, 0.875, 0.1292], ["As", 0.625, 0.125, 0.1292], ["As", 0.875, 0.375, 0.1292], ["As", 0.625, 0.625, 0.1292], ["As", 0.875, 0.875, 0.1292], ["Ga", 0.9982, 0.0015, 0.0852], ["Ga", 0.2438, 0.253, 0.0863], ["Ga", 0.0022, 0.4984, 0.0842], ["Ga", 0.2611, 0.7426, 0.0872], ["Ga", 0.5038, 0.9935, 0.0863], ["Ga", 0.7568, 0.2437, 0.0862], ["Ga", 0.4999, 0.4992, 0.0871], ["Ga", 0.7543, 0.746, 0.0854], ["As", 0.128, 0.3773, 0.0406], ["As", 0.3878, 0.1419, 0.0473], ["As", 0.1351, 0.8705, 0.0468], ["As", 0.3801, 0.614, 0.0407], ["As", 0.6301, 0.3743, 0.0462], ["As", 0.8785, 0.1261, 0.0362], ["As", 0.6082, 0.8397, 0.0428], ["As", 0.8912, 0.6359, 0.0396], ["Ga", 0.9933, 0.2836, 0.9922], ["Ga", 0.2816, 0.9883, 0.0139], ["Ga", 0.0678, 0.7211, 0.9983], ["Ga", 0.2577, 0.4991, 0.9897], ["Ga", 0.5508, 0.2302, 0.9983], ["Ga", 0.7148, 0.9981, 0.0158], ["Ga", 0.507, 0.6759, 0.9818], ["Ga", 0.7645, 0.4943, 0.0066], ["Si", 0.0829, 0.3179, 0.8171], ["O", 0.6682, 0.2443, 0.9604], ["O", 0.3945, 0.7619, 0.7137], ["O", 0.6385, 0.1899, 0.8139], ["Si", 0.2467, 0.4897, 0.7199], ["O", 0.4974, 0.3028, 0.457], ["O", 0.0789, 0.1033, 0.4641], ["O", 0.8568, 0.928, 0.449], ["Si", 0.0765, 0.4186, 0.6626], ["O", 0.374, 0.5024, 0.473], ["O", 0.0376, 0.4454, 0.8021], ["O", 0.5377, 0.9945, 0.9134], ["O", 0.3044, 0.6907, 0.5099], ["O", 0.2277, 0.0359, 0.6736], ["O", 0.3959, 0.5771, 0.954], ["Si", 0.0058, 0.0197, 0.5917], ["Si", 0.3183, 0.7136, 0.6755], ["Si", 0.9875, 0.2137, 0.8998], ["Si", 0.6367, 0.1985, 0.6528], ["Si", 0.9211, 0.2199, 0.7529], ["O", 0.6518, 0.7234, 0.517], ["Si", 0.2301, 0.9328, 0.6397], ["Si", 0.2595, 0.6402, 0.8659], ["O", 0.0417, 0.287, 0.5085], ["O", 0.2776, 0.3552, 0.9617], ["O", 0.7332, 0.8614, 0.9076], ["Si", 0.1011, 0.3945, 0.5346], ["O", 0.128, 0.5867, 0.9795], ["Si", 0.4682, 0.2154, 0.5817], ["O", 0.8593, 0.3481, 0.7517], ["O", 0.036, 0.2268, 0.7823], ["Si", 0.0093, 0.1486, 0.5064], ["O", 0.9302, 0.565, 0.4856], ["O", 0.2281, 0.5356, 0.766], ["O", 0.3762, 0.4919, 0.5942], ["Si", 0.0616, 0.9894, 0.8521], ["Si", 0.3397, 0.8254, 0.4976], ["O", 0.6892, 0.9468, 0.5038], ["O", 0.2732, 0.8665, 0.4573], ["Si", 0.362, 0.2897, 0.9302], ["O", 0.5557, 0.51, 0.6502], ["O", 0.1634, 0.0433, 0.8237], ["O", 0.9244, 0.6978, 0.7064], ["Si", 0.6513, 0.5512, 0.684], ["O", 0.8334, 0.1277, 0.7741], ["Si", 0.704, 0.0878, 0.7878], ["O", 0.7196, 0.4206, 0.9108], ["O", 0.2616, 0.0308, 0.7537], ["O", 0.1523, 0.6128, 0.8364], ["O", 0.6656, 0.4131, 0.7932], ["O", 0.9918, 0.4638, 0.5559], ["O", 0.039, 0.093, 0.5505], ["O", 0.6378, 0.061, 0.668], ["O", 0.8467, 0.8107, 0.7673], ["O", 0.85, 0.3505, 0.4515], ["Si", 0.112, 0.5633, 0.7933], ["Si", 0.5892, 0.8517, 0.5179], ["Si", 0.9044, 0.64, 0.6629], ["O", 0.1992, 0.7016, 0.9048], ["O", 0.1766, 0.6243, 0.4468], ["O", 0.5164, 0.764, 0.7817], ["O", 0.7741, 0.2393, 0.6557], ["O", 0.1971, 0.4223, 0.637], ["Si", 0.0947, 0.7976, 0.912], ["O", 0.125, 0.96, 0.6084], ["Si", 0.5793, 0.001, 0.7078], ["O", 0.6507, 0.5684, 0.9696], ["O", 0.4391, 0.0125, 0.7032], ["O", 0.8714, 0.1098, 0.4977], ["Si", 0.5878, 0.8609, 0.905], ["O", 0.5548, 0.5763, 0.8952], ["O", 0.0868, 0.8338, 0.9589], ["O", 0.369, 0.9179, 0.813], ["O", 0.2437, 0.6018, 0.6901], ["O", 0.4641, 0.34, 0.8324], ["Si", 0.4755, 0.0369, 0.9545], ["O", 0.9931, 0.5313, 0.6565], ["O", 0.5776, 0.0588, 0.9899], ["Si", 0.2899, 0.0305, 0.8017], ["O", 0.6067, 0.8629, 0.7132], ["Si", 0.7693, 0.3141, 0.938], ["O", 0.4305, 0.177, 0.9522], ["O", 0.0273, 0.6623, 0.7744], ["O", 0.4722, 0.2801, 0.5377], ["O", 0.8131, 0.575, 0.7643], ["O", 0.9986, 0.3083, 0.6484], ["O", 0.5041, 0.2873, 0.7571], ["O", 0.5457, 0.829, 0.8592], ["Si", 0.8355, 0.8724, 0.8112], ["O", 0.7747, 0.5487, 0.5483], ["O", 0.0001, 0.0819, 0.8824], ["O", 0.2262, 0.3211, 0.8182], ["O", 0.5418, 0.2707, 0.6804], ["O", 0.9506, 0.6964, 0.5509], ["O", 0.4716, 0.0927, 0.4866], ["O", 0.7803, 0.6355, 0.9069], ["Si", 0.8913, 0.7778, 0.586], ["Si", 0.9124, 0.2009, 0.6598], ["Si", 0.4411, 0.3014, 0.7139], ["O", 0.8062, 0.7636, 0.8411], ["Si", 0.684, 0.6544, 0.5591], ["O", 0.3146, 0.9061, 0.5372], ["O", 0.3248, 0.5199, 0.8808], ["O", 0.366, 0.9562, 0.9686], ["Si", 0.285, 0.3838, 0.6016], ["O", 0.3692, 0.2726, 0.6116], ["O", 0.6902, 0.443, 0.713], ["O", 0.9594, 0.7648, 0.9001], ["O", 0.3601, 0.709, 0.8411], ["O", 0.4065, 0.6819, 0.638], ["Si", 0.313, 0.0725, 0.7106], ["O", 0.3121, 0.2435, 0.887], ["O", 0.1329, 0.8999, 0.8808], ["O", 0.3682, 0.1413, 0.8164], ["O", 0.2878, 0.2405, 0.487], ["O", 0.9432, 0.0974, 0.6272], ["Si", 0.5267, 0.7579, 0.7323], ["O", 0.854, 0.378, 0.9745], ["O", 0.5403, 0.7811, 0.9418], ["O", 0.1982, 0.3435, 0.5654], ["O", 0.623, 0.066, 0.7484], ["O", 0.6903, 0.1107, 0.448], ["O", 0.1288, 0.412, 0.7089], ["Si", 0.9005, 0.6844, 0.7539], ["O", 0.7504, 0.7539, 0.5861], ["Si", 0.775, 0.0256, 0.4762], ["O", 0.5928, 0.6416, 0.7162], ["O", 0.5931, 0.2125, 0.6059], ["O", 0.0503, 0.2332, 0.9435], ["O", 0.4259, 0.0858, 0.5707], ["O", 0.1685, 0.4888, 0.5071], ["Si", 0.4072, 0.9477, 0.5717], ["O", 0.2184, 0.8071, 0.6621], ["Si", 0.2573, 0.5765, 0.4839], ["O", 0.563, 0.6153, 0.5803], ["Si", 0.3424, 0.2648, 0.8391], ["Si", 0.4744, 0.5741, 0.6158], ["O", 0.9436, 0.1703, 0.7071], ["O", 0.4699, 0.3791, 0.9204], ["O", 0.7278, 0.9669, 0.8126], ["Si", 0.7571, 0.4457, 0.7566], ["O", 0.3551, 0.9215, 0.6162], ["O", 0.3751, 0.4288, 0.7127], ["Si", 0.6755, 0.5516, 0.9199], ["Si", 0.5684, 0.3088, 0.7999], ["Si", 0.9128, 0.5659, 0.5337], ["O", 0.917, 0.9155, 0.5779], ["O", 0.8478, 0.2342, 0.9084], ["O", 0.5337, 0.8843, 0.562], ["Si", 0.4305, 0.2301, 0.4929], ["O", 0.4814, 0.8404, 0.486], ["O", 0.3301, 0.213, 0.7101], ["O", 0.0346, 0.2965, 0.8628], ["O", 0.9598, 0.9308, 0.8245], ["Si", 0.8222, 0.7602, 0.8896], ["Si", 0.4348, 0.5149, 0.9115], ["O", 0.9384, 0.7397, 0.6301], ["O", 0.7665, 0.6001, 0.6599], ["Si", 0.4502, 0.8054, 0.8235]]}, "definitions": "The barrier for holes is the channel's valence edge less the insulator's, and that for electrons is the insulator's conduction edge less the channel's. By our own rule, the glass's valence edge passes over one filled level for every 20 anions, which in oxides usually puts it 0.2 to 0.7 eV under the highest, and with nitrogen can put it further. Its conduction edge passes over up to as many empty levels that are spread over fewer than ten atoms.", "run_times": ["r²SCAN and HSE06 on the channel's crystal in our DFT code (8 atoms): 46 s on 16 vCPUs (Intel Xeon).", "melt, quench and vibrations of the glass with PET-MAD, 6 runs (117 atoms): 2,438 to 2,602 s each on 4 vCPUs (AMD EPYC).", "r²SCAN relaxation of the glass in our DFT code, 6 runs (117 atoms): 114 to 294 s each on 16 vCPUs (AMD EPYC, Intel Xeon).", "levels of the glass in our DFT code, once with HSE06 and twice with dielectric-dependent PBE0, 6 runs (117 atoms): 205 to 374 s each on 16 vCPUs (AMD EPYC, Intel Xeon).", "melt and quench of the insulator on the channel with PET-MAD, 10 runs (247 atoms): 552 to 1,464 s each on 16 vCPUs (AMD EPYC, Intel Xeon).", "r²SCAN relaxation of the stack in our DFT code, 10 runs (247 atoms): 171 to 508 s each on 16 vCPUs (AMD EPYC, Intel Xeon)."]}